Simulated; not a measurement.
{"formula": "ZnFeGeO4", "space_group": "P4_122", "property": "Bader charges", "method": {"name": "r²SCAN+U (U = 2.5 eV on Fe), with Bader's analysis of the density", "program": "our DFT code", "known_error": "In our tests on over 100 crystals, our DFT code's and VASP's mean charges of an element differed by 0.01 e in the median, and by about 0.3 e at most, in perchlorates, where our DFT code's match a calculation with all the electrons."}, "notes": ["A Bader charge is not an oxidation state: in a salt it's usually smaller, and in an alloy it also counts how the atoms share the space.", "Our own script averages the atoms' charges, and gives any maximum of the density on a bond between two like atoms of a non-metal or metalloid to those atoms.", "The remaining notes are on the crystal's structure and ground state.", "In our tests on oxides, the gap in r²SCAN with a U missed measured ones by 0.5 eV on average, and was about as often too wide as too narrow.", "r²SCAN+U can choose the wrong magnetic order, or give one to a crystal that really has none."], "structure": {"cell": {"a": 6.018, "c": 8.158}, "sites": [["Zn", "4c", 0.2525, 0.2525, 0.375], ["Fe", "4a", 0, 0.2458, 0], ["Ge", "4b", 0.5, 0.2487, 0], ["O", "8d", 0.0327, 0.2754, 0.7446], ["O", "8d", 0.2737, 0.4793, 0.9826]], "relaxed_in": "r²SCAN+U (U = 2.5 eV on Fe)", "starting_structure": "a calculated one from the Open Quantum Materials Database"}, "values": {"mean_charges_e": {"Zn": 1.35, "Fe": 1.45, "Ge": 2.5, "O": -1.33}, "mean_basin_volumes_Å3": {"Zn": 10.8, "Fe": 9.2, "Ge": 6.2, "O": 11.9}}, "ground_state": {"method": "r²SCAN+U", "program": "our DFT code", "energy_above_hull_meV_per_atom": 6, "magnetic_order": "antiferromagnetic"}, "run_times": {"this_property": ["Our DFT code, r²SCAN+U single point with Bader charges (56 atoms, 72 k-points, spin-polarised): 1.7 min on 16 vCPUs (AMD EPYC)."]}}